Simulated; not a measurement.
{"formula": "CsRbAu2O2", "space_group": "Amm2", "property": "band gap", "method": {"name": "HSE06, without phonons or spin–orbit coupling, but for the values that name the coupling", "program": "dft", "known_error": "In our tests on 150 semiconductors to which it gave 1 to 4 eV, HSE06 missed the measured gap by 0.3 eV on average, and was up to about 1 eV too narrow in ionic ones."}, "notes": ["HSE06's band edges were sought on its k-mesh, at points where the ground state's bands lie at or near their edges, and where its own levels pointed to a narrower gap. So a place that symmetry doesn't fix is usually taken from those bands, and is only rough.", "The change that spin–orbit coupling makes to the gap is from HSE06 made self-consistent with it.", "In our tests on 16 gaps under 4 eV, HSE06 with the coupling was 0.2 eV narrower than measured on average, and it can be 1 eV narrower in an ionic crystal.", "Coordinates of k are in the reciprocal axes of the conventional cell."], "caution": "The crystal's structure or ground state is in some doubt; see the notes after the results.", "structure": {"cell": {"a": 5.777, "b": 5.691, "c": 10.234}, "sites": [["Cs", "2a", 0, 0, 0], ["Rb", "2b", 0.5, 0, 0.3756], ["Au", "4c", 0.2509, 0, 0.6865], ["O", "2a", 0, 0, 0.5489], ["O", "2b", 0.5, 0, 0.8253]], "relaxed_in": "r²SCAN+rVV10", "starting_structure": "a calculated one from the Open Quantum Materials Database"}, "values": {"band_gap_eV": 2.38, "gap_type": "indirect", "valence_top_at": "Γ", "conduction_bottom_at": "near k = (0, 0.4, 0)", "least_direct_gap_eV": 2.44, "least_direct_gap_at": "near k = (0, 0.38, 0)", "band_gap_with_spin_orbit_eV": 2.31, "least_direct_gap_with_spin_orbit_eV": 2.37}, "ground_state": {"method": "r²SCAN+rVV10", "program": "dft", "energy_above_hull_meV_per_atom": 72, "band_gap_eV": 1.58, "band_gap_with_spin_orbit_eV": 1.53, "magnetic_order": "none"}, "notes_on_the_results": {"notes": ["The remaining notes are on the crystal's structure and ground state.", "The crystal's relaxation moved far from the starting structure."]}, "run_times": {"this_property": ["HSE06 single point with band energies, 2 runs (6 atoms, bands at 2 k-points): 8 s (3×3×3 k-mesh) and 20 s (64 k-points) on 16 vCPUs (Intel Xeon).", "HSE06+SOC single point with band energies (6 atoms, 3×3×3 k-mesh, bands at 2 k-points): 41 s on 16 vCPUs (Intel Xeon).", "Together these used 18 vCPU-minutes."]}}